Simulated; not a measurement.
{"step": "CH3C* → CH2C* + H*", "face": "CoSi₂(111)", "about": "Part of a network of reactions for the thermal atomic layer deposition of CoSi2 on itself. The slab was cut from the crystal at rev-vdW-DF2's lattice (a = 5.349 Å), and is 10.7 Å thick, with its lowest 50% of atoms held and Si outermost. In rev-vdW-DF2 it had the lowest surface energy of 18 endings of 9 low-index faces that aren't polar, each in its smallest cell, at chemical potentials midway between those of the film's equilibria with its two neighbouring solids. In rev-vdW-DF2's tests of this slab with Cl, CO and an adatom, a finer k-mesh than the energies' moved an energy of adsorption by up to 0.02 eV (1.6%), a wider cell (where the site was the same) by 0.01 eV (1.2%), and more held layers by 0.09 eV (7.5%), where the percentages are of those energies' mean size.", "method": "Plane-wave PAW DFT in our DFT code. rev-vdW-DF2 made the structures and vibrations, from starts that learned potentials proposed, and r²SCAN+rVV10, optB88-vdW and RPBE are single points on those structures. optB88-vdW is close kin to rev-vdW-DF2, so their agreement shows little, and RPBE has no dispersion, so it binds large fragments too weakly. A star marks what is adsorbed. Each fragment is alone in its cell on a clean face, where a film that grows is crowded and rough. Energies are electronic, with no zero-point energy unless they say so. The slab is Co36Si72, with its lowest 54 atoms held, in a cell of 1.12 nm² by 27.5 Å, with a dipole correction. Its k-mesh is 2×2 shifted for structures and 3×3 shifted for energies, which are extrapolated from a Gaussian smearing of 0.2 eV. Each energy had a search for lower electronic states. rev-vdW-DF2's also tested for a magnet, and the other methods have spin only where it found one. Wavenumbers are with the slab held still, so by the reduced mass the stretch of a bond to one of its atoms is too low, by up to about half where that atom is much the lighter. Reactants and products are each at their lowest found, and apart, from runs that aren't among those timed here. Atoms count as bonded within 1.22 times the sum of their covalent radii plus 0.1 Å, and hollows of different stacking aren't told apart.", "search": "The learned potential PET-MAD began 18 scans and 40 guesses with the bonds half made, and refined the lowest, which it also tried at 24 other places. Another learned potential climbed from 32 copies of the lowest tops. DFT tried 4 of the lowest paths, and a lower one may exist. Moves between sites and conformers are taken to be faster than the step. One calculator jumped between all these structures, which is the likely cause of any warning on its trajectory's energy.", "known_errors": ["Against 15 barriers of small molecules on Ru, Rh, Ir and NiAl, derived from measurements (three are those of functionals that match molecular beams, one of them RPBE), the mean absolute error was 0.41 eV (46% of the mean size) in rev-vdW-DF2, 0.50 (55%) in r²SCAN+rVV10, 0.35 (39%) in optB88-vdW and 0.16 (18%) in RPBE. On average rev-vdW-DF2 put the 7 from the gas 0.56 eV (77%) too low, the 5 splittings on the surface 0.29 eV (31%) too low and the 3 recombinations 0.28 eV (22%) too high. In rev-vdW-DF2, 29 differences between them of over 0.2 eV (0.87 on average) were 58% off, and 86% had the right sign. So rev-vdW-DF2 missed our pass mark (0.2 eV and 25%, with differences under 50% off and 85% right in sign). RPBE met it. Trends between faces are barely tested. No measured case had a halogen, a precursor or a large ligand, or was on Mo or a silicide.", "A random 162 steps were searched again on PET-MAD alone, about three times as hard and from another seed. In rev-vdW-DF2 its top was over 0.1 eV lower (about 14% of a typical barrier) in 24, and that much higher in 11. Only 10 of the lower ones were converged saddles that lead to the products, and those were at most 0.5 eV lower.", "As a test of the program alone, VASP made r²SCAN+rVV10 single points on the same structures for 1099 steps of smaller fragments without spin. Its barriers differed from our DFT code's by a mean 0.004 eV (0.6% of their mean size), and by at most 0.03."], "outcome": "The top is a saddle that was converged on DFT's forces, with a negative curvature along its mode. DFT relaxations from its two sides gave the structures before and after it. Those could stop at 0.05 eV/Å, so either may be a shelf and no true minimum.", "top_above_the_reactants_eV": {"rev-vdW-DF2": 0.91, "r²SCAN+rVV10": 0.96, "optB88-vdW": 0.93, "RPBE": 1.03, "range": "0.12 eV, 13% of their mean size (0.05 eV without RPBE)"}, "reaction_energy_eV": {"rev-vdW-DF2": 0.05, "r²SCAN+rVV10": 0.0, "optB88-vdW": 0.06, "RPBE": 0.11, "range": "0.11 eV, of values near zero (0.06 eV without RPBE)", "signs": "too near zero to tell"}, "rates": {"about": "By transition-state theory, at kT/h over the highest in free energy of the top and the two sides, with no tunnelling, diffusion or count of equivalent paths. Where two fragments meet, a constant is per site, and is to be multiplied by both coverages. The adsorbate's atoms vibrate harmonically on a rigid slab, with imaginary modes and those under 50 cm⁻¹ raised to that, which understates the entropy of what is loosely bound.", "°C": [200, 300, 400], "forward": {"rev-vdW-DF2_zero_point_change_to_the_top_eV": -0.16, "rev-vdW-DF2_prefactor_over_the_top_at_300_°C_per_s": "1.8e+12", "log10_rate_constant_per_s": {"rev-vdW-DF2": [4.2, 5.7, 6.7], "r²SCAN+rVV10": [3.7, 5.2, 6.3], "optB88-vdW": [4.1, 5.5, 6.6], "RPBE": [3.0, 4.6, 5.8], "range": [1.2, 1.1, 0.9], "range_without_RPBE": [0.5, 0.5, 0.4]}}, "backward": {"rev-vdW-DF2_zero_point_change_to_the_top_eV": -0.03, "rev-vdW-DF2_prefactor_over_the_top_at_300_°C_per_s": "3.2e+12", "log10_rate_constant_per_s": {"rev-vdW-DF2": [3.7, 5.2, 6.3], "r²SCAN+rVV10": [2.6, 4.4, 5.6], "optB88-vdW": [3.6, 5.2, 6.3], "RPBE": [3.0, 4.7, 5.9], "range": [1.1, 0.8, 0.7], "range_without_RPBE": [1.1, 0.8, 0.7]}}}, "in_rev-vdW-DF2": {"apart": {"CH3C*": "C to 1 Co and 1 Si", "CH2C*": "C to 1 Co and 1 Si", "H*": "H to 1 Co and 1 Si"}, "along_the_path": {"before": {"eV_against_the_top_on_the_structures_mesh": -0.92, "parting_C2–H3_Å": 1.11, "bonded": "C to 1 Co and 1 Si"}, "top": {"eV_against_the_top_on_the_structures_mesh": 0.0, "parting_C2–H3_Å": 1.61, "bonded": "C to 1 Co and 1 Si; H to 1 Si"}, "after": {"eV_against_the_top_on_the_structures_mesh": -0.6, "parting_C2–H3_Å": 2.92, "bonded": "C to 1 Co and 1 Si; H to 1 Si"}}, "at_the_top": {"bonds_to_the_slab_Å": {"C1–Si(s)": [1.84], "C1–Co(s)": [1.87], "H3–Si(s)": [1.67]}, "own_bonds_Å": {"C1–C2": 1.38, "C2–H4": 1.1, "C2–H5": 1.1}, "bader_charge_e": -1.15, "bader_charges_e": {"C1": -0.93, "C2": -0.05, "H3": -0.28, "H4": 0.06, "H5": 0.05}, "work_function_eV": {"clean": 5.15, "with_it": 4.75}, "d_band_centre_of_the_bonded_atoms_when_clean_eV": -1.26, "largest_move_of_a_slab_atom_Å": 0.19, "wavenumbers_cm-1": "1070i 128 245 377 430 456 483 838 965 983 1271 1357 1452 2971 3042", "structure_Å": "C1 0.00 0.00 1.11; C2 0.72 -0.19 2.28; H3 2.01 -0.91 1.62; H4 1.40 0.59 2.62; H5 0.35 -0.85 3.08; Co(s) 0.58 0.51 -0.59; Si(s) -1.43 -0.67 0.16; Si(s) 2.52 -0.67 0.05"}}, "run_times": ["a search for a fragment's poses with the learned potential PET-MAD (113 atoms): 216 s on 16 vCPUs (AMD EPYC).", "a search for a step's saddles with the learned potential PET-MAD (113 atoms): 2,445 s on 16 vCPUs (AMD EPYC).", "rev-vdW-DF2 search for a saddle and its ends in our DFT code, with the learned potential PET-MAD choosing the steps, 2 runs (113 atoms): 682 to 1,368 s each on 16 vCPUs (AMD EPYC).", "rev-vdW-DF2 relaxation of a slab in our DFT code (108 atoms): 32 s on 16 vCPUs (AMD EPYC).", "rev-vdW-DF2 single point on a slab in our DFT code, with a search for lower electronic states, 3 runs (108 to 113 atoms): 19 to 398 s each on 16 vCPUs (AMD EPYC).", "r²SCAN+rVV10 single point on a slab in our DFT code, with a search for lower electronic states, 2 runs (108 to 113 atoms): 115 to 216 s each on 16 vCPUs (AMD EPYC).", "optB88-vdW single point on a slab in our DFT code, with a search for lower electronic states, 2 runs (108 to 113 atoms): 45 to 86 s each on 16 vCPUs (AMD EPYC).", "RPBE single point on a slab in our DFT code, with a search for lower electronic states, 2 runs (108 to 113 atoms): 34 to 67 s each on 16 vCPUs (AMD EPYC).", "searches for saddles and their ends with a learned potential, and not DFT (113 atoms): 15 s on one shared H100.", "rev-vdW-DF2 force constants of an adsorbate by finite differences in our DFT code (113 atoms): 592 s on 16 vCPUs (AMD EPYC)."]}